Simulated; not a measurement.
{"series": "Guests in place of Si at the coincidence interface of Si-terminated CoSi2(111) with Ru(0001)", "what_changes": "the guest", "about": "These values are gathered from the members' own records, and the series may have further members that aren't given here. A pair of members is compared in the methods that have both. The methods disagree on it if two put it in opposite orders, each by more than any stated margin, and it's otherwise too close to tell if one is within that margin. Signs are counted likewise. A percentage is null where the mean size is within the margin. Agreement between methods doesn't show that they're right.", "quantities": [{"quantity": "segregation energy, in eV: the guest's lowest form at the interface less its lowest in the bulk, so negative where it's bound", "methods_and_checks": [{"for": ["B in place of Si", "C in place of Si", "Al in place of Si", "P in place of Si", "S in place of Si", "Ti in place of Si", "Cu in place of Si", "As in place of Si", "Mo in place of Si", "Ru in place of Si", "Sn in place of Si", "Sb in place of Si", "W in place of Si"], "about": "r²SCAN relaxations, from a learned potential's search, with the other methods as single points on those structures, scaled to their own lattices. They're at 0 K, with one guest in a small periodic cell. A guest is kept to its named sort of site, in the bulk too, though it may prefer another. In our tests on 6 cases at interfaces, twice the area moved the lowest segregation energy by 0.04 eV on average (8% of the mean size, and at most 0.11 eV), and the change in the work of separation by 0.07 eV on average (8% of the mean size, and at most 0.18 eV). Harder searches on other potentials found a form over 0.05 eV lower, in the bulk or at the interface, in none of 20 random cases, and on the faces in 4 of 20. None of those tests had a compound wire or SiO2. Too few measurements could be compared to pass or fail our segregation energies at interfaces. Against the only one, a loosely measured enthalpy at Al's interface with Al₂O₃, r²SCAN bound the guest too weakly, by 57% of the measured size."}, {"for": ["Cl in place of Si"], "about": "r²SCAN relaxations, from a learned potential's search, with the other methods as single points on those structures, scaled to their own lattices. They're at 0 K, with one guest in a small periodic cell. A guest is kept to its named sort of site, in the bulk too, though it may prefer another. In our tests on 6 cases at interfaces, twice the area moved the lowest segregation energy by 0.04 eV on average (8% of the mean size, and at most 0.11 eV), and the change in the work of separation by 0.07 eV on average (8% of the mean size, and at most 0.18 eV). Harder searches on other potentials found a form over 0.05 eV lower, in the bulk or at the interface, in none of 20 random cases, and on the faces in 4 of 20. None of those tests had a compound wire or SiO2. The perfect crystal's energy, from which a segregation energy counts, is corrected to a cell of 324 sites, by r²SCAN's change there, in every method. Too few measurements could be compared to pass or fail our segregation energies at interfaces. Against the only one, a loosely measured enthalpy at Al's interface with Al₂O₃, r²SCAN bound the guest too weakly, by 57% of the measured size."}, {"for": ["Mn in place of Si", "Co in place of Si"], "about": "r²SCAN relaxations, from a learned potential's search, with the other methods as single points on those structures, scaled to their own lattices. They're at 0 K, with one guest in a small periodic cell. A guest is kept to its named sort of site, in the bulk too, though it may prefer another. In our tests on 6 cases at interfaces, twice the area moved the lowest segregation energy by 0.04 eV on average (8% of the mean size, and at most 0.11 eV), and the change in the work of separation by 0.07 eV on average (8% of the mean size, and at most 0.18 eV). Harder searches on other potentials found a form over 0.05 eV lower, in the bulk or at the interface, in none of 20 random cases, and on the faces in 4 of 20. None of those tests had a compound wire or SiO2. Too few measurements could be compared to pass or fail our segregation energies at interfaces. Against the only one, a loosely measured enthalpy at Al's interface with Al₂O₃, r²SCAN bound the guest too weakly, by 57% of the measured size."}], "members": [{"member": "B in place of Si", "r²SCAN": -1.11, "PBEsol": -1.07, "RPBE": -1.01}, {"member": "C in place of Si", "r²SCAN": -1.28, "PBEsol": -1.18, "RPBE": -1.15}, {"member": "Al in place of Si", "r²SCAN": -0.35, "PBEsol": -0.28, "RPBE": -0.27}, {"member": "P in place of Si", "r²SCAN": -0.41, "PBEsol": -0.4, "RPBE": -0.41}, {"member": "S in place of Si", "r²SCAN": -0.54, "PBEsol": -0.5, "RPBE": -0.5}, {"member": "Cl in place of Si", "r²SCAN": -0.43, "PBEsol": -0.25, "RPBE": -0.19}, {"member": "Ti in place of Si", "r²SCAN": -0.52, "PBEsol": -0.5, "RPBE": -0.49}, {"member": "Mn in place of Si", "r²SCAN": -0.3}, {"member": "Co in place of Si", "r²SCAN": -0.16, "PBEsol": -0.55, "RPBE": -0.44}, {"member": "Cu in place of Si", "r²SCAN": -0.49, "PBEsol": -0.43, "RPBE": -0.41}, {"member": "As in place of Si", "r²SCAN": -0.24, "PBEsol": -0.23, "RPBE": -0.22}, {"member": "Mo in place of Si", "r²SCAN": 0.02, "PBEsol": 0.0, "RPBE": 0.02}, {"member": "Ru in place of Si", "r²SCAN": -0.09, "PBEsol": -0.23, "RPBE": -0.27}, {"member": "Sn in place of Si", "r²SCAN": -0.48, "PBEsol": -0.54, "RPBE": -0.55}, {"member": "Sb in place of Si", "r²SCAN": -0.31, "PBEsol": -0.39, "RPBE": -0.4}, {"member": "W in place of Si", "r²SCAN": 0.0, "PBEsol": -0.03, "RPBE": -0.01}], "agreement": {"margin": 0.05, "PBEsol against r²SCAN": {"on_each_member's_sign": {"agree": 13, "disagree": 0, "too_close_to_tell": 2}, "on_each_pair's_order": {"agree": 76, "disagree": 7, "too_close_to_tell": 22}, "mean_difference": -0.0127, "mean_absolute_difference_as_percent_of_the_mean_size": 19.4, "mean_absolute_difference_in_changes_between_members_as_percent_of_their_mean_size": 33.9}, "RPBE against r²SCAN": {"on_each_member's_sign": {"agree": 13, "disagree": 0, "too_close_to_tell": 2}, "on_each_pair's_order": {"agree": 78, "disagree": 6, "too_close_to_tell": 21}, "mean_difference": 0.006, "mean_absolute_difference_as_percent_of_the_mean_size": 21.0, "mean_absolute_difference_in_changes_between_members_as_percent_of_their_mean_size": 36.0}}}, {"quantity": "change in the ideal work of separation, in eV for each guest, when the interface is parted into two free faces, with the guest on the face of the wire", "methods_and_checks": [{"for": ["B in place of Si", "C in place of Si", "Al in place of Si", "P in place of Si", "S in place of Si", "Cl in place of Si", "Ti in place of Si", "Cu in place of Si", "As in place of Si", "Mo in place of Si", "Ru in place of Si", "Sn in place of Si", "Sb in place of Si", "W in place of Si"], "about": "r²SCAN relaxations, from a learned potential's search, with the other methods as single points on those structures, scaled to their own lattices. They're at 0 K, with one guest in a small periodic cell. A guest is kept to its named sort of site, in the bulk too, though it may prefer another. In our tests on 6 cases at interfaces, twice the area moved the lowest segregation energy by 0.04 eV on average (8% of the mean size, and at most 0.11 eV), and the change in the work of separation by 0.07 eV on average (8% of the mean size, and at most 0.18 eV). Harder searches on other potentials found a form over 0.05 eV lower, in the bulk or at the interface, in none of 20 random cases, and on the faces in 4 of 20. None of those tests had a compound wire or SiO2. This sort missed its lab check, of the sign of a guest's effect on adhesion. With the guest in the lowest form that counted on either face, r²SCAN (in some cases r²SCAN+rVV10) had the right sign in 12 of 13 cases where it lowers a measured adhesion, and in 6 of 11 where it raises one (3 of 11 before we found values on oxides' faces unsound, and stopped counting them). With the guest kept on the wire's face those were 9 of 13 and 9 of 11. Most of the measurements are loose, and a bare face can be far more reactive than a real one."}, {"for": ["Mn in place of Si", "Co in place of Si"], "about": "r²SCAN relaxations, from a learned potential's search, with the other methods as single points on those structures, scaled to their own lattices. They're at 0 K, with one guest in a small periodic cell. A guest is kept to its named sort of site, in the bulk too, though it may prefer another. In our tests on 6 cases at interfaces, twice the area moved the lowest segregation energy by 0.04 eV on average (8% of the mean size, and at most 0.11 eV), and the change in the work of separation by 0.07 eV on average (8% of the mean size, and at most 0.18 eV). Harder searches on other potentials found a form over 0.05 eV lower, in the bulk or at the interface, in none of 20 random cases, and on the faces in 4 of 20. None of those tests had a compound wire or SiO2. This sort missed its lab check, of the sign of a guest's effect on adhesion. With the guest in the lowest form that counted on either face, r²SCAN (in some cases r²SCAN+rVV10) had the right sign in 12 of 13 cases where it lowers a measured adhesion, and in 6 of 11 where it raises one (3 of 11 before we found values on oxides' faces unsound, and stopped counting them). With the guest kept on the wire's face those were 9 of 13 and 9 of 11. Most of the measurements are loose, and a bare face can be far more reactive than a real one."}], "members": [{"member": "B in place of Si", "note": "The clean CoSi2 parts more easily within itself, so this isn't where the joint would break, and its own atoms may also gain by staying on the other face.", "r²SCAN": 0.19, "PBEsol": 0.31, "RPBE": 0.21}, {"member": "C in place of Si", "note": "The clean CoSi2 parts more easily within itself, so this isn't where the joint would break, and its own atoms may also gain by staying on the other face.", "r²SCAN": 0.42, "PBEsol": 0.45, "RPBE": 0.34}, {"member": "Al in place of Si", "note": "The clean CoSi2 parts more easily within itself, so this isn't where the joint would break, and its own atoms may also gain by staying on the other face.", "r²SCAN": 0.31, "PBEsol": 0.24, "RPBE": 0.24}, {"member": "P in place of Si", "note": "The clean CoSi2 parts more easily within itself, so this isn't where the joint would break, and its own atoms may also gain by staying on the other face.", "r²SCAN": -0.47, "PBEsol": -0.4, "RPBE": -0.44}, {"member": "S in place of Si", "note": "The clean CoSi2 parts more easily within itself, so this isn't where the joint would break, and its own atoms may also gain by staying on the other face.", "r²SCAN": -1.47, "PBEsol": -1.32, "RPBE": -1.42}, {"member": "Cl in place of Si", "note": "The clean CoSi2 parts more easily within itself, so this isn't where the joint would break, and its own atoms may also gain by staying on the other face.", "r²SCAN": -3.09, "PBEsol": -2.79, "RPBE": -3.05}, {"member": "Ti in place of Si", "note": "The clean CoSi2 parts more easily within itself, so this isn't where the joint would break, and its own atoms may also gain by staying on the other face.", "r²SCAN": 0.22, "PBEsol": 0.24, "RPBE": 0.25}, {"member": "Mn in place of Si", "r²SCAN": -0.41}, {"member": "Co in place of Si", "note": "The clean CoSi2 parts more easily within itself, so this isn't where the joint would break, and its own atoms may also gain by staying on the other face.", "r²SCAN": -0.78, "PBEsol": -0.7, "RPBE": -0.65}, {"member": "Cu in place of Si", "note": "The clean CoSi2 parts more easily within itself, so this isn't where the joint would break, and its own atoms may also gain by staying on the other face.", "r²SCAN": -0.15, "PBEsol": 0.05, "RPBE": -0.12}, {"member": "As in place of Si", "note": "The clean CoSi2 parts more easily within itself, so this isn't where the joint would break, and its own atoms may also gain by staying on the other face.", "r²SCAN": -1.24, "PBEsol": -1.14, "RPBE": -1.18}, {"member": "Mo in place of Si", "note": "The clean CoSi2 parts more easily within itself, so this isn't where the joint would break, and its own atoms may also gain by staying on the other face.", "r²SCAN": -0.34, "PBEsol": -0.29, "RPBE": -0.28}, {"member": "Ru in place of Si", "note": "The clean CoSi2 parts more easily within itself, so this isn't where the joint would break, and its own atoms may also gain by staying on the other face.", "r²SCAN": -0.71, "PBEsol": -0.61, "RPBE": -0.55}, {"member": "Sn in place of Si", "note": "The clean CoSi2 parts more easily within itself, so this isn't where the joint would break, and its own atoms may also gain by staying on the other face.", "r²SCAN": -1.37, "PBEsol": -1.24, "RPBE": -1.21}, {"member": "Sb in place of Si", "note": "The clean CoSi2 parts more easily within itself, so this isn't where the joint would break, and its own atoms may also gain by staying on the other face.", "r²SCAN": -2.07, "PBEsol": -1.85, "RPBE": -1.81}, {"member": "W in place of Si", "note": "The clean CoSi2 parts more easily within itself, so this isn't where the joint would break, and its own atoms may also gain by staying on the other face.", "r²SCAN": -0.34, "PBEsol": -0.28, "RPBE": -0.27}], "agreement": {"margin": 0.05, "PBEsol against r²SCAN": {"on_each_member's_sign": {"agree": 14, "disagree": 0, "too_close_to_tell": 1}, "on_each_pair's_order": {"agree": 101, "disagree": 1, "too_close_to_tell": 3}, "mean_difference": 0.104, "mean_absolute_difference_as_percent_of_the_mean_size": 12.9, "mean_absolute_difference_in_changes_between_members_as_percent_of_their_mean_size": 9.2}, "RPBE against r²SCAN": {"on_each_member's_sign": {"agree": 15, "disagree": 0}, "on_each_pair's_order": {"agree": 100, "disagree": 0, "too_close_to_tell": 5}, "mean_difference": 0.0633, "mean_absolute_difference_as_percent_of_the_mean_size": 9.5, "mean_absolute_difference_in_changes_between_members_as_percent_of_their_mean_size": 8.7}}}, {"quantity": "change in the ideal work of separation, in eV for each guest, when the interface is parted into two free faces, with the guest on the face of the other material", "methods_and_checks": [{"for": ["C in place of Si", "Al in place of Si", "P in place of Si", "S in place of Si", "Cl in place of Si", "Ti in place of Si", "Cu in place of Si", "As in place of Si", "Mo in place of Si", "W in place of Si"], "about": "r²SCAN relaxations, from a learned potential's search, with the other methods as single points on those structures, scaled to their own lattices. They're at 0 K, with one guest in a small periodic cell. A guest is kept to its named sort of site, in the bulk too, though it may prefer another. In our tests on 6 cases at interfaces, twice the area moved the lowest segregation energy by 0.04 eV on average (8% of the mean size, and at most 0.11 eV), and the change in the work of separation by 0.07 eV on average (8% of the mean size, and at most 0.18 eV). Harder searches on other potentials found a form over 0.05 eV lower, in the bulk or at the interface, in none of 20 random cases, and on the faces in 4 of 20. None of those tests had a compound wire or SiO2. This sort missed its lab check, of the sign of a guest's effect on adhesion. With the guest in the lowest form that counted on either face, r²SCAN (in some cases r²SCAN+rVV10) had the right sign in 12 of 13 cases where it lowers a measured adhesion, and in 6 of 11 where it raises one (3 of 11 before we found values on oxides' faces unsound, and stopped counting them). With the guest kept on the wire's face those were 9 of 13 and 9 of 11. Most of the measurements are loose, and a bare face can be far more reactive than a real one."}, {"for": ["Mn in place of Si"], "about": "r²SCAN relaxations, from a learned potential's search, with the other methods as single points on those structures, scaled to their own lattices. They're at 0 K, with one guest in a small periodic cell. A guest is kept to its named sort of site, in the bulk too, though it may prefer another. In our tests on 6 cases at interfaces, twice the area moved the lowest segregation energy by 0.04 eV on average (8% of the mean size, and at most 0.11 eV), and the change in the work of separation by 0.07 eV on average (8% of the mean size, and at most 0.18 eV). Harder searches on other potentials found a form over 0.05 eV lower, in the bulk or at the interface, in none of 20 random cases, and on the faces in 4 of 20. None of those tests had a compound wire or SiO2. This sort missed its lab check, of the sign of a guest's effect on adhesion. With the guest in the lowest form that counted on either face, r²SCAN (in some cases r²SCAN+rVV10) had the right sign in 12 of 13 cases where it lowers a measured adhesion, and in 6 of 11 where it raises one (3 of 11 before we found values on oxides' faces unsound, and stopped counting them). With the guest kept on the wire's face those were 9 of 13 and 9 of 11. Most of the measurements are loose, and a bare face can be far more reactive than a real one."}], "members": [{"member": "C in place of Si", "note": "The clean CoSi2 parts more easily within itself, so this isn't where the joint would break, and its own atoms may also gain by staying on the other face.", "r²SCAN": -0.59, "PBEsol": -0.43, "RPBE": -0.72}, {"member": "Al in place of Si", "note": "The clean CoSi2 parts more easily within itself, so this isn't where the joint would break, and its own atoms may also gain by staying on the other face.", "r²SCAN": 0.88, "PBEsol": 0.87, "RPBE": 0.77}, {"member": "P in place of Si", "note": "The clean CoSi2 parts more easily within itself, so this isn't where the joint would break, and its own atoms may also gain by staying on the other face.", "r²SCAN": -0.51, "PBEsol": -0.31, "RPBE": -0.67}, {"member": "S in place of Si", "note": "The clean CoSi2 parts more easily within itself, so this isn't where the joint would break, and its own atoms may also gain by staying on the other face.", "r²SCAN": -1.87, "PBEsol": -1.65, "RPBE": -2.0}, {"member": "Cl in place of Si", "note": "The clean CoSi2 parts more easily within itself, so this isn't where the joint would break, and its own atoms may also gain by staying on the other face.", "r²SCAN": -3.43, "PBEsol": -3.17, "RPBE": -3.52}, {"member": "Ti in place of Si", "note": "The clean CoSi2 parts more easily within itself, so this isn't where the joint would break, and its own atoms may also gain by staying on the other face.", "r²SCAN": 1.3, "PBEsol": 1.37, "RPBE": 1.26}, {"member": "Mn in place of Si", "r²SCAN": 0.94}, {"member": "Cu in place of Si", "note": "The clean CoSi2 parts more easily within itself, so this isn't where the joint would break, and its own atoms may also gain by staying on the other face.", "r²SCAN": 0.85, "PBEsol": 0.9, "RPBE": 0.53}, {"member": "As in place of Si", "note": "The clean CoSi2 parts more easily within itself, so this isn't where the joint would break, and its own atoms may also gain by staying on the other face.", "r²SCAN": -1.25, "PBEsol": -1.03, "RPBE": -1.37}, {"member": "Mo in place of Si", "note": "The clean CoSi2 parts more easily within itself, so this isn't where the joint would break, and its own atoms may also gain by staying on the other face.", "r²SCAN": 1.67, "PBEsol": 1.8, "RPBE": 1.49}, {"member": "W in place of Si", "note": "The clean CoSi2 parts more easily within itself, so this isn't where the joint would break, and its own atoms may also gain by staying on the other face.", "r²SCAN": 1.97, "PBEsol": 2.05, "RPBE": 1.74}], "agreement": {"margin": 0.05, "all methods": {"on_each_member's_sign": {"agree": 10, "disagree": 0}, "on_each_pair's_order": {"agree": 43, "disagree": 0, "too_close_to_tell": 2}}, "PBEsol against r²SCAN": {"on_each_member's_sign": {"agree": 10, "disagree": 0}, "on_each_pair's_order": {"agree": 44, "disagree": 0, "too_close_to_tell": 1}, "mean_difference": 0.138, "mean_absolute_difference_as_percent_of_the_mean_size": 9.8, "mean_absolute_difference_in_changes_between_members_as_percent_of_their_mean_size": 5.2}, "RPBE against r²SCAN": {"on_each_member's_sign": {"agree": 10, "disagree": 0}, "on_each_pair's_order": {"agree": 43, "disagree": 0, "too_close_to_tell": 2}, "mean_difference": -0.151, "mean_absolute_difference_as_percent_of_the_mean_size": 10.5, "mean_absolute_difference_in_changes_between_members_as_percent_of_their_mean_size": 4.3}}}]}